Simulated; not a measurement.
{"formula": "Na2ScSbS4", "space_group": "Imma", "property": "effective masses", "method": {"name": "r²SCAN without spin–orbit coupling or phonons, as the bare bands' conductivity masses, averaged over each edge's carriers at 300 K", "program": "The DFT code and BoltzTraP2 26.3.1", "known_error": "In our tests against HSE06 with spin–orbit coupling, r²SCAN's mean masses were 8% off for the electrons of 12 semiconductors and 13% off for the holes of nine, which were mostly too light."}, "notes": ["A carrier's mass is the harmonic mean over directions.", "The distance to the next band is the least at one k-point, among the states within 0.1 eV of the edge.", "Spin–orbit coupling on its heavy atoms can change the masses markedly.", "Coordinates of k are in the reciprocal axes of the conventional cell.", "The remaining notes are on the crystal's structure and ground state.", "The gap in r²SCAN is typically 20 to 30% too narrow, by our tests."], "caution": "Some of these results are doubtful; see the notes after them.", "values": {"electron_mass_mₑ": 0.85, "electron_masses_by_direction_mₑ": {"along a": 0.53, "along b": 0.75, "along c": 3.3}, "electron_density_of_states_mass_mₑ": 1.7, "effective_density_of_conduction_states_at_300_K_per_cm3": 5.5e+19, "conduction_bottom_at": "Γ", "distance_to_the_next_conduction_band_eV": 0.05, "hole_mass_mₑ": 0.59, "hole_masses_by_direction_mₑ": {"along c": 0.35, "along a": 0.72, "along b": 1.1}, "hole_density_of_states_mass_mₑ": 0.66, "effective_density_of_valence_states_at_300_K_per_cm3": 1.3e+19, "valence_top_at": "zone-boundary point k = (0, 0, 1)", "distance_to_the_next_valence_band_eV": 0.13}, "structure": {"cell": {"a": 7.754, "b": 7.909, "c": 11.111}, "sites": [["Na", "4a", 0, 0, 0], ["Na", "4c", 0.25, 0.25, 0.25], ["Sc", "4d", 0.25, 0.25, 0.75], ["Sb", "4b", 0, 0, 0.5], ["S", "8h", 0, 0.0246, 0.7449], ["S", "8i", 0.2437, 0.25, 0.5146]], "relaxed_in": "r²SCAN", "starting_structure": "a calculated one from the Alexandria database"}, "ground_state": {"method": "r²SCAN", "program": "dft", "energy_above_hull_meV_per_atom": 38, "magnetic_order": "none"}, "notes_on_the_results": {"notes": ["HSE06 puts the conduction bottom at zone-boundary point k = (0.5, 0, 0.5), so the electrons' masses may differ from these.", "With spin–orbit coupling the conduction bottom is at the zone-boundary point k = (0.5, 0, 0.5), so the electrons' masses may differ from these."]}, "run_times": {"this_property": ["r²SCAN single point with band energies, 6 runs (16 atoms, 3×3×3 k-mesh): from 8 s (bands at 254 k-points) to 32 s (bands at 320 k-points) on 16 vCPUs (Intel Xeon), summing to 1.8 min.", "BoltzTraP2, band interpolation and Boltzmann transport (16 atoms, 5 bands, 750 irreducible k-points): 17 s on 4 vCPUs (AMD EPYC).", "Together these used 29 vCPU-minutes."]}}